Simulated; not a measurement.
{"formula": "FeAlO4", "space_group": "I4_1md", "property": "plasma frequency and Fermi velocity", "method": {"name": "r²SCAN+U (U = 2.5 eV on Fe)", "program": "The DFT code and BoltzTraP2 26.3.1", "known_error": "In our tests on 28 metals, its plasma frequencies missed the measured ones by 13% in the median and were mostly too high, most of all in the magnets Fe and FeSn, at 1.7 and 2.6 times the measured."}, "notes": ["BoltzTraP2 interpolated the bands from 2904 irreducible k-points. The sums over the Fermi surface are at 300 K, without spin–orbit coupling, averaged over magnetic domains. The plasma frequency is Drude's, unscreened. All electrons are taken to have one mean free path λ, which isn't calculated. Correlations that make electrons heavier are left out.", "These figures depend on the U, and this method can leave a real Mott insulator metallic.", "These are the figures of the magnetic order that is given, and can change much with that order.", "The remaining notes are on the crystal's structure and ground state.", "A non-collinear magnetic order, of which none was calculated, may be lower.", "r²SCAN+U can choose the wrong magnetic order, or give one to a crystal that really has none."], "caution": "The crystal's structure or ground state is in some doubt; see the notes after the results.", "structure": {"cell": {"a": 6.189, "c": 5.661}, "sites": [["Fe", "4a", 0, 0, 0], ["Al", "4a", 0, 0, 0.4823], ["O", "8b", 0, 0.304, 0.4842], ["O", "8b", 0, 0.3082, 0.9932]], "relaxed_in": "r²SCAN+U (U = 2.5 eV on Fe)", "starting_structure": "a calculated one from the Alexandria database"}, "values": {"plasma_frequency_eV": 1.89, "rms_fermi_velocity_1e5_m_per_s": 2.9, "resistivity_times_mean_free_path_1e-16_ohm_m2": 42.9, "lowest_plasma_frequency_eV": 0.88, "highest_plasma_frequency_eV": 2.23, "resistivity_times_mean_free_path_along_best_axis_1e-16_ohm_m2": 32.2, "resistivity_times_mean_free_path_along_worst_axis_1e-16_ohm_m2": 125}, "ground_state": {"method": "r²SCAN+U", "program": "dft", "energy_above_hull_meV_per_atom": 198, "magnetic_order": "antiferromagnetic"}, "notes_on_the_results": {"notes": ["The plasma frequency is 2.23 eV in the ab plane and 0.88 along c, with a root mean square of 1.89. On their own k-mesh, these sums have 0.15 states per eV and atom at the Fermi level.", "The resistivity times λ is 32.2 × 10⁻¹⁶ Ω m² in the ab plane and 125 along c, with a harmonic mean of 42.9.", "The remaining notes are on the crystal's structure and ground state.", "The crystal comes out as a metal with its U, which suits insulators: a U favours moments, and an order of charges or orbitals that would open a gap can be missed."]}, "run_times": {"this_property": ["r²SCAN+U single point with band energies, 15 runs (24 atoms, 384 k-points, spin-polarised): from 34 s (bands at 75 k-points) to 1.9 min (bands at 320 k-points) on 16 vCPUs (AMD EPYC), summing to 22 min.", "BoltzTraP2, band interpolation and Boltzmann transport, 5 runs (24 atoms, 10 bands): from 3 s (75 irreducible k-points) to 47 s (2,904 irreducible k-points) on 4 vCPUs (AMD EPYC), summing to 64 s.", "Together these used 5.8 vCPU-hours."]}}